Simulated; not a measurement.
{"formula": "GaSi2HS", "space_group": "R3m", "property": "spin–orbit splittings at the band edges", "method": {"name": "r²SCAN with spin–orbit coupling", "program": "dft", "known_error": "In our tests on 11 semiconductors with no atom heavier than tellurium, r²SCAN's split-off energies were typically 5% under the measured ones (in Carrier and Wei, arXiv:cond-mat/0403409), while its gaps are usually too narrow, and its spin splittings have had only one test against measurement (Sakano et al., arXiv:1205.3005)."}, "notes": ["The bands, and so the gap, were made self-consistent with spin–orbit coupling, with no atom moved.", "Coordinates of k are in the reciprocal axes of the conventional cell.", "The remaining notes are on the crystal's structure and ground state.", "The gap in r²SCAN+rVV10 is typically 20 to 30% too narrow, by our tests."], "values": {"r²SCAN_gap_without_the_coupling_eV": 1.4, "r²SCAN_gap_with_the_coupling_eV": 1.38, "valence_top_at": "zone-boundary point k = (0, 0, 1.5)", "conduction_bottom_at": "zone-boundary point k = (0, 0, 1.5)", "valence_spin_splitting_meV": 0, "valence_spin_splitting_coefficient_α_eV_Å": "under 0.05", "conduction_spin_splitting_meV": 0, "conduction_spin_splitting_coefficient_α_eV_Å": "under 0.05"}, "structure": {"cell": {"a": 3.746, "c": 23.889}, "sites": [["Ga", "3a", 0, 0, 0], ["Si", "3a", 0, 0, 0.0998], ["Si", "3a", 0, 0, 0.7998], ["H", "3a", 0, 0, 0.8623], ["S", "3a", 0, 0, 0.2916]], "relaxed_in": "r²SCAN+rVV10", "starting_structure": "a calculated one from the Alexandria database"}, "ground_state": {"method": "r²SCAN+rVV10", "program": "dft", "energy_above_hull_meV_per_atom": 49, "magnetic_order": "none"}, "notes_on_the_results": {"notes": ["Without the coupling, neither edge is a threefold level that lies clear of the other bands, so no split-off energy is given.", "Spins at the valence edge: the band's two branches lie within 1 meV of each other. Near the zone-boundary point k = (0, 0, 1.5) they have no splitting that is linear in k, or one with a coefficient under 0.05 eV Å.", "Spins at the conduction edge: the band's two branches lie within 1 meV of each other. Near the zone-boundary point k = (0, 0, 1.5) they have no splitting that is linear in k, or one with a coefficient under 0.05 eV Å."]}, "run_times": {"this_property": ["r²SCAN single point, 2 runs (5 atoms): 6 s (100 k-points) and 8 s (400 k-points) on 4 vCPUs (Intel Xeon).", "r²SCAN single point with band energies, 2 runs (5 atoms, 100 k-points): 5 s (bands at 8 k-points) and 10 s (bands at 80 k-points) on 4 vCPUs (Intel Xeon).", "r²SCAN+SOC single point with band energies (5 atoms, 100 k-points, with a search for the band edges over many further k-points): 8 s on 16 vCPUs (Intel Xeon).", "Together these used 4.1 vCPU-minutes."]}}